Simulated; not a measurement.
{"formula": "Y5In3", "space_group": "I4/mcm", "property": "electric field gradients and quadrupole couplings", "method": {"name": "r²SCAN", "program": "dft", "known_error": "These runs use the DFT code's usual PAW data, as the ground state did."}, "notes": ["The gradients are for atoms at rest. Vzz is the tensor's principal value of largest size. A coupling is the size of eQVzz/h, for the isotope's tabulated quadrupole moment Q (Stone, IAEA, INDC(NDS)-0833, 2021). A site's number counts its element's sites in the structure's order.", "Spin–orbit coupling is left out, which can move the gradients at and beside In. In our tests it moved some heavy elements' by next to nothing, and Bi's in Bi₂Se₃ by over half.", "The gradients are those of the magnetic state, whose order, uneven filling of the orbitals or slight distortion can give a site a gradient or an asymmetry that the structure's symmetry forbids. Where it makes a site's atoms differ, the largest is given. An NQR line leaves out the hyperfine field of that order, which would split it."], "caution": "Some of these results are doubtful; see the notes after them.", "values": {"sites": {"Y1": {"Vzz_1e21_V_per_m2": 10.8, "asymmetry": 0.0}, "Y2": {"Vzz_1e21_V_per_m2": -3.32, "asymmetry": 0.35}, "In1": {"Vzz_1e21_V_per_m2": 16.4, "asymmetry": 0.0, "Vzz_axis": "along c (towards a neighbouring In)", "isotope": "115In", "quadrupole_coupling_size_MHz": 306, "highest_NQR_line_MHz": 51.0}, "In2": {"Vzz_1e21_V_per_m2": -6.26, "asymmetry": 0.98, "isotope": "115In", "quadrupole_coupling_size_MHz": 117, "highest_NQR_line_MHz": 17.9}}}, "structure": {"cell": {"a": 12.181, "c": 6.164}, "sites": [["Y", "4b", 0, 0.5, 0.25], ["Y", "16k", 0.0828, 0.217, 0], ["In", "4a", 0, 0, 0.25], ["In", "8h", 0.1598, 0.6598, 0]], "relaxed_in": "r²SCAN", "starting_structure": "a calculated one from the Open Quantum Materials Database"}, "ground_state": {"method": "r²SCAN", "program": "dft", "energy_above_hull_meV_per_atom": 0, "magnetic_order": "ferromagnetic", "kind_of_order_is_decided_in_this_method": false}, "notes_on_the_results": {"notes": ["By Löwdin's projections in the DFT code, In1's p orbital along the axis of Vzz holds 0.69 electrons, and the two across it 1.00 each on average; In2's p orbital along the axis of Vzz holds 0.95 electrons, and the two across it 0.94 each on average. These counts move charge from anions to cations, so they compare only between sites with like neighbours, and to about 0.03 electron. In our tests such counts followed large changes of a gradient, but not always those of about 10%.", "At Y1 and Y2, a coarser mesh of k-points may change the gradient by up to a quarter, or by 0.04 × 10²¹ V/m² where it is small.", "Where the asymmetry is near 1, Vzz's sign and axis say little.", "The remaining notes are on the crystal's structure and ground state.", "The magnetic order is undecided, since a rougher run with opposed spins, which are slight within the atomic spheres, ended near or below parallel spins and wasn't followed up. DFT often gives a metal weak moments that the real one lacks, so this one's may not be real."]}, "run_times": {"this_property": ["r²SCAN single point with electric field gradients (16 atoms, 648 k-points, spin-polarised): 7.6 min on 16 vCPUs (Intel Xeon).", "r²SCAN single point with electric field gradients on a coarser k-mesh as a check (16 atoms, 192 k-points, spin-polarised): 6.3 min on 4 vCPUs (Intel Xeon).", "r²SCAN single point, 2 runs (16 atoms, 192 k-points, spin-polarised): 54 to 74 s each on 16 vCPUs (AMD EPYC).", "Together these used 3.0 vCPU-hours."]}}